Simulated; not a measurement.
{"formula": "GeF2", "space_group": "C2/c", "property": "orbital make-up of the electronic states", "method": {"name": "r²SCAN+rVV10, with Löwdin's projections of the states", "program": "our DFT code", "known_error": "In our tests on 61 crystals, our DFT code and VASP agreed within 0.05 eV on a centre and 1 point on a share nine times in ten, but another choice of orbitals often changes a share by 10 to 60% of itself, and typically moves a centre by 0.1 eV, or by 0.3 for an early metal's d and 0.7 for a metal's p."}, "notes": ["Our DFT code projects the states on free atoms' orbitals, made orthogonal by Löwdin's method, and our own script averages over energy, so counts and shares are approximate.", "A shell's centre is the mean energy of the middle 80% of its filled states, over all its element's atoms, and its marks are the means around their 10% and 90% points. Its count includes its share of the bonds, so a formally empty shell has one too.", "What a shell has below the lowest energy that is counted, as in the 2s bands of N, O and F, is left out, so its count can be short.", "Energies are from the valence-band top, and states are counted down to −12 eV, or −17 for Ge 4s. A shell may have gaps between its marks, so its centre is a mean and needn't be a level. Weight in a distant band can pull a mark far out, and the centre too.", "The shares of the highest filled and the lowest empty state are means over any states that are degenerate with them. Those within 0.3 eV can differ, since a flatter band nearby can outweigh that state.", "The rest of the states lies in shells that aren't named, such as most elements' outer s, or in no orbital, as between the atoms.", "The remaining notes are on the crystal's structure and ground state.", "The gap of a halide in r²SCAN+rVV10 is typically 25 to 35% too narrow, by our tests."], "caution": "The crystal's structure or ground state is in some doubt; see the notes after the results.", "structure": {"cell": {"a": 7.547, "b": 4.712, "c": 5.203, "beta": 96.57}, "sites": [["Ge", "4e", 0, 0.2125, 0.25], ["F", "8f", 0.1427, 0.0707, 0.624]], "relaxed_in": "r²SCAN+rVV10", "starting_structure": "a calculated one from the Alexandria database"}, "values": {"filled_shells": {"Ge 4s": {"electrons_per_atom": 1.7, "centre_eV": -4.14, "lower_mark_eV": -8.5, "upper_mark_eV": -0.5}, "Ge 4p": {"electrons_per_atom": 1.0, "centre_eV": -3.59, "lower_mark_eV": -6.0, "upper_mark_eV": -0.6}, "F 2p": {"electrons_per_atom": 5.6, "centre_eV": -4.34, "lower_mark_eV": -6.9, "upper_mark_eV": -2.7}}, "shares_within_0.3_eV_of_the_valence_band_top_percent": {"Ge 4s": 48, "F 2p": 33, "Ge 4p": 19, "the rest": 1}, "shares_within_0.3_eV_of_the_conduction_band_bottom_percent": {"Ge 4p": 81, "F 2p": 5, "the rest": 14}, "shares_of_the_highest_filled_state_percent": {"Ge 4s": 49, "F 2p": 35, "Ge 4p": 16}, "shares_of_the_lowest_empty_state_percent": {"Ge 4p": 80, "F 2p": 6, "the rest": 14}}, "ground_state": {"method": "r²SCAN+rVV10", "program": "our DFT code", "energy_above_hull_meV_per_atom": 39, "magnetic_order": "none"}, "notes_on_the_results": {"notes": ["The remaining notes are on the crystal's structure and ground state.", "Another structure of this formula, a measured one (COD 1528938) in space group P2_12_12_1, lies 18 meV per atom below the crystal."]}, "run_times": {"this_property": ["Our DFT code, r²SCAN+rVV10 single point with density of states (6 atoms, 245 k-points, 2,156-point k-mesh for the density of states): 12 s on 16 vCPUs (AMD EPYC)."]}}